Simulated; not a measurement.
{"formula": "C7H8S", "space_group": "P2_1/c", "property": "Bader charges", "method": {"name": "r²SCAN+rVV10, with Bader's analysis of the density", "program": "our DFT code", "known_error": "In our tests on over 100 crystals, our DFT code's and VASP's mean charges of an element differed by 0.01 e in the median, and by about 0.3 e at most, in perchlorates, where our DFT code's match a calculation with all the electrons."}, "notes": ["Sites are numbered by element in the order of the structure's list, and are given only where an element's atoms differ by 0.05 e or more.", "A Bader charge is not an oxidation state: in a salt it's usually smaller, and in an alloy it also counts how the atoms share the space.", "Our own script averages the atoms' charges, and gives any maximum of the density on a bond between two like atoms of a non-metal or metalloid to those atoms.", "The remaining notes are on the crystal's structure and ground state.", "In a crystal of molecules, the gap in r²SCAN+rVV10 was typically 35 to 45% narrower than by G₀W₀ in our tests."], "values": {"mean_charges_e": {"C": -0.05, "H": 0.05, "S": -0.01}, "charges_of_unlike_sites_e": {"C1": -0.05, "C2": -0.05, "C3": -0.05, "C4": -0.02, "C5": -0.06, "C6": -0.08, "C7": -0.06, "H1": 0.05, "H2": 0.05, "H3": -0.03, "H4": 0.07, "H5": 0.06, "H6": 0.05, "H7": 0.06, "H8": 0.05}, "mean_basin_volumes_Å3": {"C": 10.6, "H": 6.2, "S": 28.3}}, "structure": {"cell": {"a": 5.405, "b": 14.42, "c": 8.755, "beta": 116.89}, "sites": [["C", "4e", 0.0327, 0.1149, 0.412], ["C", "4e", 0.0623, 0.1803, 0.1675], ["C", "4e", 0.1798, 0.164, 0.3426], ["C", "4e", 0.2043, 0.648, 0.4405], ["C", "4e", 0.2341, 0.5838, 0.1939], ["C", "4e", 0.3292, 0.6616, 0.6305], ["C", "4e", 0.3522, 0.6006, 0.3693], ["H", "4e", 0.1244, 0.1015, 0.5483], ["H", "4e", 0.1782, 0.2169, 0.1125], ["H", "4e", 0.1838, 0.5099, 0.6733], ["H", "4e", 0.3049, 0.733, 0.6635], ["H", "4e", 0.3505, 0.5472, 0.1391], ["H", "4e", 0.3879, 0.1883, 0.4258], ["H", "4e", 0.4386, 0.0771, 0.0471], ["H", "4e", 0.4501, 0.1448, 0.8099], ["S", "4e", 0.1574, 0.5938, 0.732]], "relaxed_in": "r²SCAN+rVV10", "starting_structure": "a measured one from the Crystallography Open Database"}, "ground_state": {"method": "r²SCAN+rVV10", "program": "our DFT code", "energy_above_hull_meV_per_atom": 123, "magnetic_order": "none"}, "notes_on_the_results": {"notes": ["The remaining notes are on the crystal's structure and ground state.", "Its volume ends 6% smaller than in the measured structure from which it began. The calculation leaves out thermal and zero-point expansion."]}, "run_times": {"this_property": ["Our DFT code, r²SCAN+rVV10 single point with Bader charges (64 atoms, 72 k-points): 29 s on 16 vCPUs (Intel Xeon)."]}}